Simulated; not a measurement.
{"title": "GaCl₃(g) → GaCl₂* + Cl*, at an adatom and the nearest rest atom (bare Al and bare Al) on AlN(0001)-2×2 with Al adatoms", "sort": "dissociative adsorption", "process": "epitaxy on AlN from the vapour, or its doping, pretreatment or contamination", "equation": "GaCl₃(g) → GaCl₂* + Cl*", "surface": "AlN(0001)-2×2 with Al adatoms: the face that ends in Al, with one adatom over a second-layer atom (the T4 site) and one rest atom in each 2×2 unit. It is clean. The site is an adatom and the nearest rest atom (Al and Al), which are bare. In the equation, * marks a group on the surface.", "molecules": ["gallium trichloride"], "series": [{"series": "dissociative adsorption, as the reaction changes (crystal: AlN; face: (0001)-2×2 with metal adatoms; cover of the other sites: none; at an adatom and the nearest rest atom (bare Al and bare Al))", "what_changes": "the reaction", "here": "GaCl₃(g) → GaCl₂* + Cl*"}, {"series": "dissociative adsorption, as the crystal changes (reaction: GaCl₃(g) → GaCl₂* + Cl*; face: (0001)-2×2 with metal adatoms; cover of the other sites: none; site: an adatom and the nearest rest atom)", "what_changes": "the crystal", "here": "AlN, at an adatom and the nearest rest atom (bare Al and bare Al)"}, {"series": "dissociative adsorption, as the face changes (reaction: GaCl₃(g) → GaCl₂* + Cl*; crystal: AlN; cover of the other sites: none)", "what_changes": "the face", "here": "(0001)-2×2 with metal adatoms, at an adatom and the nearest rest atom (bare Al and bare Al)"}], "method": {"slab": "The slab has 8 atomic layers, and was built at the bulk's r²SCAN+rVV10 lattice constants. Its lowest two layers are held, as is the underside's ending of H on three dangling bonds in four and BF₃ on the fourth. The top's reconstruction and cover were chosen, and weren't tested against others. For this record DFT relaxed all but the 45 held atoms of the slab's 120 (Al₅₁B₃N₄₈H₉F₉), in a periodic cell of 10.75 by 10.75 Å at 120° (1.00 nm²) that is 27.5 Å high.", "dft": "Plane-wave PAW DFT in our DFT code, with a cutoff of 570 eV (around which the plane waves fade out), a 2×2 mesh of k-points shifted from Γ by 0.5 and 0.5 of a step, Gaussian smearing of 0.02 eV and a dipole correction. Each gas is one molecule in a box, at the same cutoff. Structures were converged on r²SCAN+rVV10's own forces, to 0.03 eV/Å unless a doubt says otherwise, by our optimiser, in which a learned potential only chooses the next point. Each energy is then a single point with a search for lower electronic states, magnetic ones included. The values in HSE06-D3(BJ), rev-vdW-DF2 and RPBE are such single points on r²SCAN+rVV10's structures, and not those methods' own minima or saddles. RPBE has no dispersion term, so can put a state that dispersion binds, as it does a large adsorbed molecule, far too high.", "search": "Paths were searched with the potential PET-MAD (PET-MAD-S 1.6, learned from r²SCAN without spin), with D3(BJ) added. From 2 choices of reacting atoms it relaxed 99 poses with the bonds half made, tried to climb from 5 of them to saddles, and drove the bonds from 26 other starts, and found 5 paths, repeats included. The choices were of these sorts: GaCl₂ goes to the Al adatom and Cl to the Al rest atom; GaCl₂ goes to the Al rest atom and Cl to the Al adatom. 2 of the lowest paths were then tried in DFT. The record gives one that runs downhill from the gas if there is one, and otherwise the lowest, preferring those without side reactions. Each saddle has a negative curvature in DFT, and was followed down on both sides. A lower path, or another reaction altogether, may exist. Any barrier between the gas and the path's start wasn't searched for in DFT.", "zero_point_terms": "They are harmonic, from the vibrations of 12 atoms at and around the reacting bonds, with all the others held. Each is for r²SCAN+rVV10's own states, and needn't suit a method whose value is between others.", "warnings": "The optimiser's points go through the program's interface for dynamics, which can warn of a trajectory's energy whenever the search jumps to an unrelated structure. A real change of electronic state at a given structure shows against its single point, and is then listed as a doubt."}, "known_errors": ["This sort of step missed our check against measurements. Against 3 measured activation energies of hydrides' and HCl's sticking on Si(001) and Ge(001), with zero-point terms added and the lowest of our mechanisms for each, r²SCAN+rVV10 was off by 0.33 eV on average (98% of their mean size), and too low in each. On the same structures the error was 0.26 eV (77%) in HSE06-D3(BJ), 0.21 eV (62%) in rev-vdW-DF2, 0.19 eV (57%) in RPBE. An apparent activation energy of sticking is only a rough measure of the saddle's energy from the gas.", "In 94 random steps of this kind, a second search with two to four times the tries found a path more than 0.1 eV lower, or one with no barrier, in 6, where barriers averaged 1.0 eV. Six slower ones hadn't ended, and neither search can find a mechanism that wasn't among its routes.", "On our structures, mostly of non-metals, VASP's single points repeated 133 of r²SCAN+rVV10's barriers to 0.008 eV on average (1% of their mean size), and 159 reaction energies to 0.012 eV (1%). A finer k-mesh moved such values by under 0.01 eV on average (under 1%), and by 0.17 eV at most.", "Energies are electronic ones, extrapolated to no smearing, with no zero-point, thermal or entropy terms and no spin–orbit coupling. They hold for this slab and coverage, and the slab's size wasn't varied for this case."], "doubts": ["Some of these results are doubtful; see the notes after them."], "reacting_bonds": {"site_and_mechanism": "GaCl₂ goes to the Al rest atom and Cl to the Al adatom", "bonds_to_form": ["Ga121–Al3", "Cl122–Al119"], "bonds_to_break": ["Ga121–Cl122"]}, "outcome": "One saddle was found on the path.", "values": [{"quantity": "barrier, for a later part of the step, with further reactions", "definition": "The energy of the saddle less that of the path's start. It isn't that of the equation as written, since other bonds have changed too (in the path's start, Al2–Ga121, Al11–Ga121, Al118–Ga121 and Al120–Cl124 formed, and Ga121–Cl124 parted).", "eV": null, "withheld_because": ["What the step parts has already parted in the path's start, and lies closer again at the saddle. So the path doesn't climb from the step's reactant, and that saddle may be a later rearrangement's."]}, {"quantity": "saddle's energy from the gas, for a later part of the step", "definition": "The energy of the saddle less that of the reactants apart. It's negative where the saddle lies below the gas's level.", "eV": null, "withheld_because": ["What the step parts has already parted in the path's start, and lies closer again at the saddle. So the path doesn't climb from the step's reactant, and that saddle may be a later rearrangement's."]}, {"quantity": "reverse barrier, for a part of the step, with further reactions", "definition": "The energy of the saddle less that of the path's end. It isn't that of the equation as written, since other bonds have changed too (in the path's end, Al2–Ga121, Al5–Ga121, Al118–Ga121 and Al120–Cl124 formed, and Ga121–Cl124 parted).", "eV": null, "withheld_because": ["What the step parts has already parted in the path's start, and lies closer again at the saddle. So the path doesn't climb from the step's reactant, and that saddle may be a later rearrangement's."]}, {"quantity": "reaction energy, with further reactions", "definition": "The energy of the path's end less that of the reactants apart. It's negative where the step releases energy. The product is the minimum in which this path ends, and may not be the lowest. It isn't that of the equation as written, since other bonds have changed too (in the path's end, Al2–Ga121, Al5–Ga121, Al118–Ga121 and Al120–Cl124 formed, and Ga121–Cl124 parted).", "eV": {"r²SCAN+rVV10": -4.19, "HSE06-D3(BJ)": -4.46, "rev-vdW-DF2": -4.06, "RPBE": -3.59}, "agreement": "The slab's 3 methods with dispersion agree on the sign, and span 0.40 eV, or 10% of r²SCAN+rVV10's value. RPBE, without dispersion, has the same sign as r²SCAN+rVV10.", "zero_point_term_to_add_eV": {"r²SCAN+rVV10": 0.01}}], "notes": ["In the potential, 1 of the 5 paths that were found reached the product with no saddle.", "No rate is given, since the barrier or the vibrations that were calculated don't support one.", "HSE06-D3(BJ)'s values are less sure, since the program warned of the saddle (gap may close)."], "states": {"about": "All of these are r²SCAN+rVV10's, unless a key names another method. An atom's number is its place in the cell, and a bonded neighbour is any atom within about 1.3 times the sum of the covalent radii, which at a saddle can be a mere contact. Energies count from the surface before the step, with any arriving gas far away. An imaginary wavenumber is from DFT's curvature along a direction that the optimiser's model gave, so its size is a lower limit. Bader's charges are left out where their basins were doubtful, and on a slab with covalent bonds between like atoms, where their signs can mislead. Löwdin's are on another scale, and are too positive by the electrons that their orbitals miss, as their mean shows. Atoms' moments are Hirshfeld's. A slab's gap and edges are those of the whole thin slab at its k-points, surface states and underside included, so they aren't the material's own. Those points omit Γ, so they can overstate even the slab's gap, and serve only to compare states. Where a molecule has no bound empty level, its LUMO is a state of its box. The dipole is the whole cell's, and is positive where its positive end is on top.", "in_order": [{"state": "the surface before the step", "is": "a minimum", "bonded_neighbours_Å": {"Al3": "N17 1.86, N13 1.86, N15 1.86", "Al119": "Al4 2.53, Al6 2.53, Al1 2.53"}, "loewdin_charges_e": {"Al3": 1.2, "Al119": -0.07, "mean of all atoms": 0.03}, "gap_eV": {"r²SCAN+rVV10": 1.52, "HSE06-D3(BJ)": 1.89}, "band_edges_from_the_vacuum_eV": {"r²SCAN+rVV10": {"highest_filled": -4.49, "lowest_empty": -2.97}, "HSE06-D3(BJ)": {"highest_filled": -4.64, "lowest_empty": -2.75}}, "dipole_e_Å": 0.71}, {"state": "the arriving gas", "is": "a molecule of GaCl₃", "lengths_Å": {"Ga121–Cl122": 2.1}, "bonded_neighbours_Å": {"Ga121": "Cl123 2.10, Cl122 2.10, Cl124 2.10", "Cl122": "Ga121 2.10"}, "bader_charges_e": {"Ga121": 1.61, "Cl122": -0.54}, "loewdin_charges_e": {"Ga121": 0.85, "Cl122": -0.21, "mean of all atoms": 0.05}, "homo_lumo_gap_eV": {"r²SCAN+rVV10": 5.66, "HSE06-D3(BJ)": 6.61}}, {"state": "the path's start", "is": "a minimum", "energy_eV": -4.32, "lengths_Å": {"Ga121–Al3": 2.51, "Cl122–Al119": 2.11, "Ga121–Cl122": 4.79}, "bonded_neighbours_Å": {"Al3": "N17 1.88, N13 1.91, N15 1.91, Ga121 2.51", "Al119": "Cl122 2.11, Al1 2.64, Al6 2.64, Al4 2.85", "Ga121": "Cl123 2.41, Al118 2.50, Al3 2.51, Al2 2.89, Al11 2.89", "Cl122": "Al119 2.11"}, "loewdin_charges_e": {"Al3": 0.9, "Al119": 0.23, "Ga121": 0.11, "Cl122": -0.28, "mean of all atoms": 0.04}, "moments_muB": {"cell": 0.0, "Al9": -0.3, "Al4": 0.29, "Al120": -0.25, "Al119": 0.25}, "gap_eV": {"r²SCAN+rVV10": 0.81, "HSE06-D3(BJ)": 1.13}, "dipole_e_Å": -0.07, "other_bonds_since_the_reactants": "Al2–Ga121, Al11–Ga121, Al118–Ga121, Al118–Cl123 and Al120–Cl124 formed, and Ga121–Cl124 parted"}, {"state": "the saddle", "is": "a saddle", "energy_eV": -3.73, "lengths_Å": {"Ga121–Al3": 2.57, "Cl122–Al119": 2.25, "Ga121–Cl122": 2.61}, "angles_deg": {"Cl122–Ga121–Al3": 123, "Ga121–Cl122–Al119": 82}, "imaginary_wavenumber_per_cm": 50, "bonded_neighbours_Å": {"Al3": "N13 1.91, N17 1.91, N15 1.91, Ga121 2.57", "Al119": "Cl122 2.25, Al6 2.58, Al1 2.59, Al4 3.05", "Ga121": "Cl124 2.46, Cl123 2.46, Cl122 2.61, Al3 2.57", "Cl122": "Al119 2.25, Ga121 2.61"}, "loewdin_charges_e": {"Al3": 0.91, "Al119": 0.13, "Ga121": 0.37, "Cl122": -0.2, "mean of all atoms": 0.04}, "moments_muB": {"cell": 0.0, "Al4": 0.27, "Al119": 0.24, "Al120": -0.13, "Al9": -0.13}, "gap_eV": {"r²SCAN+rVV10": 0.22, "HSE06-D3(BJ)": 0.33}, "dipole_e_Å": 0.38, "other_bonds_since_the_reactants": "Al118–Cl123 and Al120–Cl124 formed, and Al4–Al119 parted"}, {"state": "the path's end", "is": "a minimum", "energy_eV": -4.19, "lengths_Å": {"Ga121–Al3": 2.52, "Cl122–Al119": 2.1, "Ga121–Cl122": 3.93}, "bonded_neighbours_Å": {"Al3": "N13 1.89, N17 1.89, N15 1.95, Ga121 2.52, Al119 2.96", "Al119": "Cl122 2.10, Al6 2.65, Al1 2.66, Al3 2.96", "Ga121": "Cl123 2.50, Al3 2.52, Al2 2.74, Al118 2.80, Al5 2.92", "Cl122": "Al119 2.10"}, "loewdin_charges_e": {"Al3": 0.83, "Al119": 0.3, "Ga121": 0.1, "Cl122": -0.26, "mean of all atoms": 0.04}, "gap_eV": {"r²SCAN+rVV10": 0.76, "HSE06-D3(BJ)": 1.16}, "dipole_e_Å": -0.17, "other_bonds_since_the_reactants": "Al2–Ga121, Al3–Al119, Al5–Ga121, Al118–Ga121, Al118–Cl123 and Al120–Cl124 formed, and Al4–Al119 and Ga121–Cl124 parted"}]}, "structures": {"about": "Positions in Å of the reacting groups and the atoms that hold them, with the vacuum along +z. The slab is periodic in its plane, so two bonded atoms may be printed a cell apart. The minima and saddles are r²SCAN+rVV10's.", "the path's start": "Al1 3.62 0.04 16.19; Al2 -1.74 -0.04 16.17; Al3 0.91 1.58 16.09; Al4 6.16 1.56 16.11; Al5 -1.77 3.16 16.18; Al6 3.65 3.05 16.19; Al11 0.84 -1.53 16.17; N13 1.81 -0.01 15.51; N15 -0.91 1.56 15.51; N17 1.81 3.14 15.56; Al118 -1.00 -1.74 18.19; Al119 4.29 1.53 18.26; Al120 -0.81 4.47 18.26; Ga121 0.24 0.43 18.22; Cl122 4.39 1.52 20.36; Cl123 -0.45 -0.78 20.19; Cl124 -0.87 4.56 20.36", "the saddle": "Al1 3.59 0.03 16.15; Al2 -1.75 -0.03 16.15; Al3 0.89 1.55 16.11; Al4 6.16 1.55 16.10; Al5 -1.75 3.13 16.15; Al6 3.59 3.08 16.15; Al11 0.85 -1.53 16.15; N13 1.80 -0.01 15.49; N15 -0.92 1.55 15.47; N17 1.80 3.12 15.49; Al118 -0.73 -1.26 18.16; Al119 3.95 1.56 18.21; Al120 -0.73 4.37 18.16; Ga121 0.80 1.56 18.68; Cl122 2.92 1.55 20.20; Cl123 -0.15 -0.20 20.12; Cl124 -0.15 3.30 20.13", "the path's end": "Al1 3.52 0.01 16.27; Al2 -1.72 0.00 16.12; Al3 0.94 1.54 16.05; Al4 6.25 1.55 15.72; Al5 -1.73 3.12 16.16; Al6 3.52 3.09 16.28; Al11 0.85 -1.51 16.16; N13 1.79 -0.02 15.42; N15 -0.89 1.57 15.41; N17 1.78 3.13 15.46; Al118 -0.80 -1.39 18.19; Al119 2.84 1.55 18.32; Al120 -0.79 4.58 18.29; Ga121 -0.47 1.38 18.13; Cl122 2.71 1.57 20.42; Cl123 -0.66 -0.16 20.08; Cl124 -0.81 4.40 20.40"}, "notes_on_the_results": {"doubts": ["At the path's start Ga121–Cl122 parted already. No saddle was located for that, and one may lie higher.", "By the path's start, Al2–Ga121, Al11–Ga121, Al118–Ga121 and Al120–Cl124 formed, and Ga121–Cl124 parted too. The equation doesn't show that, and the energies include it.", "By the path's end, Al5–Ga121 formed too. The equation doesn't show that, and the energies include it.", "A lower electronic state turned up at the path's start, and was relaxed there. The path itself was followed in a higher one.", "One of the potential's lowest adsorbed complexes reacted as DFT relaxed it, by this step or another, so there may be a way with no barrier, or a deeper well before the saddle.", "The single point of the saddle, whose energy is the one used, lies 0.18 eV below the run that made its structure, so the two are probably in different electronic states."]}, "run_times": ["relaxations with the learned potential PET-MAD and D3(BJ) (120 atoms): 37 s on 8 vCPUs (AMD EPYC).", "search for the step's paths with the learned potential PET-MAD and D3(BJ) (124 atoms): 7,010 s on 16 vCPUs (AMD EPYC).", "r²SCAN+rVV10 relaxation in our DFT code, with the learned potential PET-MAD choosing the steps, 6 runs (120 to 124 atoms): 91 to 1,436 s each on 16 vCPUs (AMD EPYC, Intel Xeon).", "r²SCAN+rVV10 single point in our DFT code, with a search for lower electronic states, 11 runs (120 to 124 atoms): 165 to 1,495 s each on 16 vCPUs (AMD EPYC, Intel Xeon, Intel Xeon Platinum 8488C).", "r²SCAN+rVV10 relaxation of a molecule in our DFT code, with the learned potential PET-MAD choosing the steps (4 atoms): 28 s on 8 vCPUs (AMD EPYC).", "r²SCAN+rVV10 single point of a molecule in our DFT code, with a search for lower electronic states (4 atoms): 22 s on 8 vCPUs (AMD EPYC).", "r²SCAN+rVV10 search for saddles and their ends in our DFT code, with the learned potential PET-MAD choosing the steps, 2 runs (124 atoms): 2,684 to 8,073 s each on 16 vCPUs (AMD EPYC, Intel Xeon).", "rev-vdW-DF2 single point of a molecule in our DFT code, with a search for lower electronic states (4 atoms): 19 s on 8 vCPUs (AMD EPYC).", "RPBE single point of a molecule in our DFT code, with a search for lower electronic states (4 atoms): 11 s on 8 vCPUs (AMD EPYC).", "HSE06-D3(BJ) single point of a molecule in our DFT code, with a search for lower electronic states (4 atoms): 22 s on 8 vCPUs (AMD EPYC).", "rev-vdW-DF2 single point in our DFT code, with a search for lower electronic states (120 atoms): 75 s on 16 vCPUs (AMD EPYC).", "RPBE single point in our DFT code, with a search for lower electronic states (120 atoms): 62 s on 16 vCPUs (AMD EPYC).", "HSE06-D3(BJ) single point in our DFT code, with a search for lower electronic states (120 atoms): 38 s on one H100.", "rev-vdW-DF2 single points on 3 structures in our DFT code, with a search for lower electronic states (124 atoms): 991 s on 16 vCPUs (Intel Xeon).", "RPBE single points on 3 structures in our DFT code, with a search for lower electronic states (124 atoms): 658 s on 16 vCPUs (Intel Xeon).", "HSE06-D3(BJ) single points on 3 structures in our DFT code, with a search for lower electronic states (124 atoms): 68 s on one H100.", "r²SCAN+rVV10 force constants by finite differences in our DFT code, 4 runs (120 to 124 atoms): 645 to 8,585 s each on 16 vCPUs (AMD EPYC, Intel Xeon).", "r²SCAN+rVV10 force constants by finite differences in our DFT code (4 atoms): 98 s on 8 vCPUs (AMD EPYC).", "search for the lowest product with the learned potential PET-MAD and D3(BJ) (124 atoms): 397 s on 16 vCPUs (AMD EPYC)."]}